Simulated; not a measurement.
{"formula": "Be2(BO3)(OH)", "space_group": "Pbca", "property": "permittivity and refractive index", "units": {}, "notes": ["The starting structure is a calculated one from the Materials Project, with 64 atoms in the primitive cell.", "A method without structure_from relaxed the crystal itself. Its time sums all of its runs on this crystal, with any search of magnetic orders. A method with structure_from starts from that ground state, whose runs its time leaves out, and so does one with relaxed_again_from, which then relaxes the crystal by its own method. Runs on elements and free atoms, which many crystals share, are mostly left out too. Machines differ, so like runs' times can differ severalfold. K-points are counted before symmetry."], "notes_on_several_methods": [{"methods": ["B3LYP", "HSE06", "HSE06+D3", "HSEsol", "PBE0", "r²SCAN0", "r²SCANh"], "note": "The force constants come from a coarser k-mesh than usual, and are corrected by the change that r²SCAN shows between the two."}], "calculated": {"the local density approximation": [{"method": "LDA", "program": "dft", "structure_from": "LDA", "calculation": "the dielectric response", "qualified_as": {"refractive index": "of the electrons alone, at long wavelengths", "birefringence": "of the electrons alone, at long wavelengths; in size"}, "values": {"static permittivity": 4.88, "electronic permittivity": 2.73, "refractive index": 1.65, "birefringence": 0.085}, "details": {"static permittivity": "a mean over directions, with 5.21 along a, 4.53 along b and 4.9 along c of the calculated Pbca cell", "electronic permittivity": "a mean over directions, with 2.88 along a, 2.6 along b and 2.72 along c of the calculated Pbca cell", "refractive index": "a mean over directions, with 1.7 along a, 1.61 along b and 1.65 along c of the calculated Pbca cell"}, "vCPU_hours": 0.48, "longest_run": "LDA DFPT Γ-point phonons, permittivity and Born charges with their ground state (64 atoms, 20 k-points, further k-points of its own for the field's response): 1.8 min on 16 vCPUs (AMD EPYC)"}], "GGAs": [{"method": "BLYP", "program": "dft", "structure_from": "BLYP", "calculation": "the dielectric response", "qualified_as": {"refractive index": "of the electrons alone, at long wavelengths", "birefringence": "of the electrons alone, at long wavelengths; in size"}, "values": {"static permittivity": 4.81, "electronic permittivity": 2.55, "refractive index": 1.6, "birefringence": 0.0805}, "details": {"static permittivity": "a mean over directions, with 5.13 along a, 4.49 along b and 4.82 along c of the calculated Pbca cell", "electronic permittivity": "a mean over directions, with 2.69 along a, 2.43 along b and 2.55 along c of the calculated Pbca cell", "refractive index": "a mean over directions, with 1.64 along a, 1.56 along b and 1.6 along c of the calculated Pbca cell"}, "vCPU_hours": 0.78, "longest_run": "BLYP DFPT Γ-point phonons, permittivity and Born charges with their ground state (64 atoms, 20 k-points, further k-points of its own for the field's response): 2.9 min on 16 vCPUs (Intel Xeon)"}, {"method": "PBE", "program": "dft", "structure_from": "PBE", "calculation": "the dielectric response", "qualified_as": {"refractive index": "of the electrons alone, at long wavelengths", "birefringence": "of the electrons alone, at long wavelengths; in size"}, "values": {"static permittivity": 4.82, "electronic permittivity": 2.61, "refractive index": 1.62, "birefringence": 0.0825}, "details": {"static permittivity": "a mean over directions, with 5.15 along a, 4.5 along b and 4.83 along c of the calculated Pbca cell", "electronic permittivity": "a mean over directions, with 2.75 along a, 2.49 along b and 2.6 along c of the calculated Pbca cell", "refractive index": "a mean over directions, with 1.66 along a, 1.58 along b and 1.61 along c of the calculated Pbca cell"}, "vCPU_hours": 2.1, "longest_run": "PBE DFPT Γ-point phonons, permittivity and Born charges with their ground state (64 atoms, 20 k-points): 7.8 min on 16 vCPUs (AMD EPYC)"}, {"method": "PBEsol", "program": "dft", "structure_from": "PBEsol", "calculation": "the dielectric response", "qualified_as": {"refractive index": "of the electrons alone, at long wavelengths", "birefringence": "of the electrons alone, at long wavelengths; in size"}, "values": {"static permittivity": 4.86, "electronic permittivity": 2.69, "refractive index": 1.64, "birefringence": 0.0839}, "details": {"static permittivity": "a mean over directions, with 5.18 along a, 4.52 along b and 4.87 along c of the calculated Pbca cell", "electronic permittivity": "a mean over directions, with 2.83 along a, 2.55 along b and 2.67 along c of the calculated Pbca cell", "refractive index": "a mean over directions, with 1.68 along a, 1.6 along b and 1.63 along c of the calculated Pbca cell"}, "vCPU_hours": 0.36, "longest_run": "PBEsol DFPT Γ-point phonons, permittivity and Born charges with their ground state (64 atoms, 20 k-points, further k-points of its own for the field's response): 81 s on 16 vCPUs (AMD EPYC)"}, {"method": "revPBE", "program": "dft", "structure_from": "revPBE", "calculation": "the dielectric response", "qualified_as": {"refractive index": "of the electrons alone, at long wavelengths", "birefringence": "of the electrons alone, at long wavelengths; in size"}, "values": {"static permittivity": 4.82, "electronic permittivity": 2.56, "refractive index": 1.6, "birefringence": 0.0819}, "details": {"static permittivity": "a mean over directions, with 5.15 along a, 4.5 along b and 4.82 along c of the calculated Pbca cell", "electronic permittivity": "a mean over directions, with 2.7 along a, 2.44 along b and 2.55 along c of the calculated Pbca cell", "refractive index": "a mean over directions, with 1.64 along a, 1.56 along b and 1.6 along c of the calculated Pbca cell"}, "vCPU_hours": 0.44, "longest_run": "revPBE DFPT Γ-point phonons, permittivity and Born charges with their ground state (64 atoms, 20 k-points, further k-points of its own for the field's response): 99 s on 16 vCPUs (AMD EPYC)"}, {"method": "RPBE", "program": "dft", "structure_from": "RPBE", "calculation": "the dielectric response", "qualified_as": {"refractive index": "of the electrons alone, at long wavelengths", "birefringence": "of the electrons alone, at long wavelengths; in size"}, "values": {"static permittivity": 4.82, "electronic permittivity": 2.55, "refractive index": 1.6, "birefringence": 0.0818}, "details": {"static permittivity": "a mean over directions, with 5.15 along a, 4.5 along b and 4.82 along c of the calculated Pbca cell", "electronic permittivity": "a mean over directions, with 2.69 along a, 2.42 along b and 2.54 along c of the calculated Pbca cell", "refractive index": "a mean over directions, with 1.64 along a, 1.56 along b and 1.59 along c of the calculated Pbca cell"}, "vCPU_hours": 0.32, "longest_run": "RPBE DFPT Γ-point phonons, permittivity and Born charges with their ground state (64 atoms, 20 k-points, further k-points of its own for the field's response): 72 s on 16 vCPUs (AMD EPYC)"}], "GGAs with dispersion forces": [{"method": "PBE+D3", "program": "dft", "structure_from": "PBE+D3", "calculation": "the dielectric response", "qualified_as": {"refractive index": "of the electrons alone, at long wavelengths", "birefringence": "of the electrons alone, at long wavelengths; in size"}, "values": {"static permittivity": 4.87, "electronic permittivity": 2.66, "refractive index": 1.63, "birefringence": 0.0843}, "details": {"static permittivity": "a mean over directions, with 5.21 along a, 4.52 along b and 4.88 along c of the calculated Pbca cell", "electronic permittivity": "a mean over directions, with 2.8 along a, 2.53 along b and 2.65 along c of the calculated Pbca cell", "refractive index": "a mean over directions, with 1.67 along a, 1.59 along b and 1.63 along c of the calculated Pbca cell"}, "vCPU_hours": 2.8, "longest_run": "PBE+D3 DFPT Γ-point phonons, permittivity and Born charges with their ground state (64 atoms, 20 k-points): 10 min on 16 vCPUs (AMD EPYC)"}, {"method": "revPBE+D3", "program": "dft", "structure_from": "revPBE+D3", "calculation": "the dielectric response", "qualified_as": {"refractive index": "of the electrons alone, at long wavelengths", "birefringence": "of the electrons alone, at long wavelengths; in size"}, "values": {"static permittivity": 4.9, "electronic permittivity": 2.66, "refractive index": 1.63, "birefringence": 0.0859}, "details": {"static permittivity": "a mean over directions, with 5.26 along a, 4.54 along b and 4.92 along c of the calculated Pbca cell", "electronic permittivity": "a mean over directions, with 2.8 along a, 2.52 along b and 2.64 along c of the calculated Pbca cell", "refractive index": "a mean over directions, with 1.67 along a, 1.59 along b and 1.63 along c of the calculated Pbca cell"}, "vCPU_hours": 0.38, "longest_run": "revPBE+D3 DFPT Γ-point phonons, permittivity and Born charges with their ground state (64 atoms, 20 k-points, further k-points of its own for the field's response): 85 s on 16 vCPUs (AMD EPYC)"}], "meta-GGAs": [{"method": "r²SCAN", "program": "dft", "structure_from": "r²SCAN", "calculation": "the dielectric response", "qualified_as": {"refractive index": "of the electrons alone, at long wavelengths", "birefringence": "of the electrons alone, at long wavelengths; in size"}, "values": {"static permittivity": 4.69, "electronic permittivity": 2.54, "refractive index": 1.59, "birefringence": 0.0736}, "details": {"static permittivity": "a mean over directions, with 4.99 along a, 4.39 along b and 4.68 along c of the calculated Pbca cell", "electronic permittivity": "a mean over directions, with 2.66 along a, 2.43 along b and 2.53 along c of the calculated Pbca cell", "refractive index": "a mean over directions, with 1.63 along a, 1.56 along b and 1.59 along c of the calculated Pbca cell"}, "vCPU_hours": 0.51, "longest_run": "r²SCAN DFPT Γ-point phonons, permittivity and Born charges with their ground state (64 atoms, 20 k-points, further k-points of its own for the field's response): 1.9 min on 16 vCPUs (AMD EPYC)"}, {"method": "r²SCAN", "program": "dft", "structure_from": "r²SCAN+rVV10", "calculation": "the dielectric response", "qualified_as": {"refractive index": "of the electrons alone, at long wavelengths", "birefringence": "of the electrons alone, at long wavelengths; in size"}, "values": {"electronic permittivity": 2.56, "refractive index": 1.6, "birefringence": 0.0746}, "details": {"electronic permittivity": "a mean over directions, with 2.69 along a, 2.45 along b and 2.55 along c of the calculated Pbca cell", "refractive index": "a mean over directions, with 1.64 along a, 1.56 along b and 1.6 along c of the calculated Pbca cell"}, "vCPU_hours": 1.3, "longest_run": "r²SCAN+rVV10 finite-difference Γ-point phonons with their ground state (64 atoms, 20 k-points): 4.5 min on 16 vCPUs (AMD EPYC)", "time_is_shared_with": ["r²SCAN+rVV10"]}, {"method": "r²SCAN", "program": "dft", "structure_from": "r²SCAN+D4", "calculation": "the dielectric response", "qualified_as": {"refractive index": "of the electrons alone, at long wavelengths", "birefringence": "of the electrons alone, at long wavelengths; in size"}, "values": {"electronic permittivity": 2.56, "refractive index": 1.6, "birefringence": 0.0742}, "details": {"electronic permittivity": "a mean over directions, with 2.68 along a, 2.44 along b and 2.55 along c of the calculated Pbca cell", "refractive index": "a mean over directions, with 1.64 along a, 1.56 along b and 1.6 along c of the calculated Pbca cell"}, "vCPU_hours": 3.2, "longest_run": "r²SCAN+D4 finite-difference Γ-point phonons with their ground state (64 atoms, 20 k-points): 12 min on 16 vCPUs (Intel Xeon)", "time_is_shared_with": ["r²SCAN+D4"]}, {"method": "r²SCAN+D3", "program": "dft", "structure_from": "r²SCAN+D3", "calculation": "the dielectric response", "qualified_as": {"refractive index": "of the electrons alone, at long wavelengths", "birefringence": "of the electrons alone, at long wavelengths; in size"}, "values": {"static permittivity": 4.71, "electronic permittivity": 2.56, "refractive index": 1.6, "birefringence": 0.0744}, "details": {"static permittivity": "a mean over directions, with 5.01 along a, 4.4 along b and 4.71 along c of the calculated Pbca cell", "electronic permittivity": "a mean over directions, with 2.68 along a, 2.44 along b and 2.55 along c of the calculated Pbca cell", "refractive index": "a mean over directions, with 1.64 along a, 1.56 along b and 1.6 along c of the calculated Pbca cell"}, "vCPU_hours": 0.51, "longest_run": "r²SCAN+D3 DFPT Γ-point phonons, permittivity and Born charges with their ground state (64 atoms, 20 k-points, further k-points of its own for the field's response): 1.9 min on 16 vCPUs (AMD EPYC)"}, {"method": "r²SCAN+D4", "program": "dft", "structure_from": "r²SCAN+D4", "calculation": "the dielectric response", "values": {"static permittivity": 4.7}, "details": {"static permittivity": "a mean over directions, with 5 along a, 4.4 along b and 4.7 along c of the calculated Pbca cell"}, "vCPU_hours": 3.2, "longest_run": "r²SCAN+D4 finite-difference Γ-point phonons with their ground state (64 atoms, 20 k-points): 12 min on 16 vCPUs (Intel Xeon)", "time_is_shared_with": ["r²SCAN"]}, {"method": "r²SCAN+rVV10", "program": "dft", "structure_from": "r²SCAN+rVV10", "calculation": "the dielectric response", "values": {"static permittivity": 4.72}, "details": {"static permittivity": "a mean over directions, with 5.02 along a, 4.42 along b and 4.73 along c of the calculated Pbca cell"}, "vCPU_hours": 1.3, "longest_run": "r²SCAN+rVV10 finite-difference Γ-point phonons with their ground state (64 atoms, 20 k-points): 4.5 min on 16 vCPUs (AMD EPYC)", "time_is_shared_with": ["r²SCAN"]}], "hybrid functionals": [{"method": "B3LYP", "program": "dft", "structure_from": "B3LYP", "calculation": "the dielectric response", "qualified_as": {"refractive index": "of the electrons alone, at long wavelengths", "birefringence": "of the electrons alone, at long wavelengths; in size"}, "values": {"static permittivity": 4.61, "electronic permittivity": 2.45, "refractive index": 1.57, "birefringence": 0.0728}, "details": {"static permittivity": "a mean over directions, with 4.9 along a, 4.33 along b and 4.61 along c of the calculated Pbca cell", "electronic permittivity": "a mean over directions, with 2.57 along a, 2.34 along b and 2.44 along c of the calculated Pbca cell", "refractive index": "a mean over directions, with 1.6 along a, 1.53 along b and 1.56 along c of the calculated Pbca cell"}, "vCPU_hours": 21, "longest_run": "B3LYP DFPT Γ-point phonons with their ground state (64 atoms, 8 k-points): 34 min on 32 vCPUs (AMD EPYC)"}, {"method": "HSE06", "program": "dft", "structure_from": "HSE06", "calculation": "the dielectric response", "qualified_as": {"refractive index": "of the electrons alone, at long wavelengths", "birefringence": "of the electrons alone, at long wavelengths; in size"}, "values": {"static permittivity": 4.58, "electronic permittivity": 2.48, "refractive index": 1.57, "birefringence": 0.0729}, "details": {"static permittivity": "a mean over directions, with 4.86 along a, 4.31 along b and 4.58 along c of the calculated Pbca cell", "electronic permittivity": "a mean over directions, with 2.6 along a, 2.37 along b and 2.47 along c of the calculated Pbca cell", "refractive index": "a mean over directions, with 1.61 along a, 1.54 along b and 1.57 along c of the calculated Pbca cell"}, "vCPU_hours": 7.3, "longest_run": "HSE06 DFPT Γ-point phonons with their ground state (64 atoms, 8 k-points): 8.6 min on 32 vCPUs (AMD EPYC)"}, {"method": "HSE06+D3", "program": "dft", "structure_from": "HSE06+D3", "calculation": "the dielectric response", "qualified_as": {"refractive index": "of the electrons alone, at long wavelengths", "birefringence": "of the electrons alone, at long wavelengths; in size"}, "values": {"static permittivity": 4.62, "electronic permittivity": 2.51, "refractive index": 1.59, "birefringence": 0.0745}, "details": {"static permittivity": "a mean over directions, with 4.91 along a, 4.33 along b and 4.62 along c of the calculated Pbca cell", "electronic permittivity": "a mean over directions, with 2.64 along a, 2.4 along b and 2.5 along c of the calculated Pbca cell", "refractive index": "a mean over directions, with 1.62 along a, 1.55 along b and 1.58 along c of the calculated Pbca cell"}, "vCPU_hours": 6.7, "longest_run": "HSE06+D3 DFPT Γ-point phonons with their ground state (64 atoms, 8 k-points): 7.7 min on 32 vCPUs (AMD EPYC)"}, {"method": "HSEsol", "program": "dft", "structure_from": "HSEsol", "calculation": "the dielectric response", "qualified_as": {"refractive index": "of the electrons alone, at long wavelengths", "birefringence": "of the electrons alone, at long wavelengths; in size"}, "values": {"static permittivity": 4.61, "electronic permittivity": 2.52, "refractive index": 1.59, "birefringence": 0.0738}, "details": {"static permittivity": "a mean over directions, with 4.88 along a, 4.33 along b and 4.61 along c of the calculated Pbca cell", "electronic permittivity": "a mean over directions, with 2.64 along a, 2.41 along b and 2.51 along c of the calculated Pbca cell", "refractive index": "a mean over directions, with 1.63 along a, 1.55 along b and 1.58 along c of the calculated Pbca cell"}, "vCPU_hours": 45, "longest_run": "HSEsol DFPT Γ-point phonons with their ground state (64 atoms, 8 k-points): 80 min on 32 vCPUs (Intel Xeon)"}, {"method": "PBE0", "program": "dft", "structure_from": "PBE0", "calculation": "the dielectric response", "qualified_as": {"refractive index": "of the electrons alone, at long wavelengths", "birefringence": "of the electrons alone, at long wavelengths; in size"}, "values": {"static permittivity": 4.59, "electronic permittivity": 2.48, "refractive index": 1.57, "birefringence": 0.0727}, "details": {"static permittivity": "a mean over directions, with 4.87 along a, 4.32 along b and 4.58 along c of the calculated Pbca cell", "electronic permittivity": "a mean over directions, with 2.6 along a, 2.37 along b and 2.47 along c of the calculated Pbca cell", "refractive index": "a mean over directions, with 1.61 along a, 1.54 along b and 1.57 along c of the calculated Pbca cell"}, "vCPU_hours": 21, "longest_run": "PBE0 DFPT Γ-point phonons with their ground state (64 atoms, 8 k-points): 33 min on 32 vCPUs (AMD EPYC)"}, {"method": "r²SCAN0", "program": "dft", "structure_from": "r²SCAN0", "calculation": "the dielectric response", "qualified_as": {"refractive index": "of the electrons alone, at long wavelengths", "birefringence": "of the electrons alone, at long wavelengths; in size"}, "values": {"static permittivity": 4.55, "electronic permittivity": 2.45, "refractive index": 1.56, "birefringence": 0.0677}, "details": {"static permittivity": "a mean over directions, with 4.81 along a, 4.28 along b and 4.54 along c of the calculated Pbca cell", "electronic permittivity": "a mean over directions, with 2.56 along a, 2.35 along b and 2.44 along c of the calculated Pbca cell", "refractive index": "a mean over directions, with 1.6 along a, 1.53 along b and 1.56 along c of the calculated Pbca cell"}, "vCPU_hours": 21, "longest_run": "r²SCAN0 DFPT Γ-point phonons with their ground state (64 atoms, 8 k-points): 34 min on 32 vCPUs (AMD EPYC)"}, {"method": "r²SCANh", "program": "dft", "structure_from": "r²SCANh", "calculation": "the dielectric response", "qualified_as": {"refractive index": "of the electrons alone, at long wavelengths", "birefringence": "of the electrons alone, at long wavelengths; in size"}, "values": {"static permittivity": 4.62, "electronic permittivity": 2.5, "refractive index": 1.58, "birefringence": 0.0711}, "details": {"static permittivity": "a mean over directions, with 4.91 along a, 4.34 along b and 4.61 along c of the calculated Pbca cell", "electronic permittivity": "a mean over directions, with 2.61 along a, 2.39 along b and 2.49 along c of the calculated Pbca cell", "refractive index": "a mean over directions, with 1.62 along a, 1.55 along b and 1.58 along c of the calculated Pbca cell"}, "vCPU_hours": 22, "longest_run": "r²SCANh DFPT Γ-point phonons with their ground state (64 atoms, 8 k-points): 38 min on 32 vCPUs (Intel Xeon)"}]}}